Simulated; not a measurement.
{"formula": "RbAuNpS3", "space_group": "Cmcm", "property": "band gap", "method": {"name": "HSE06, without phonons or spin–orbit coupling", "program": "dft", "known_error": "We have no test on such magnets, and in our tests on four magnetic dioxides of actinides HSE06 missed the measured gap by 0.3 eV on average."}, "notes": ["The least direct gap is taken within one spin.", "HSE06 with spin–orbit coupling isn't set up here for magnets.", "Spin–orbit coupling, which is left out, splits a partly filled f shell, and may change this gap markedly.", "Coordinates of k are in the reciprocal axes of the conventional cell.", "The remaining notes are on the crystal's structure and ground state.", "A partly filled 5f shell has several states in r²SCAN, and a calculation can end in one that is up to 0.1 eV per atom above the lowest, with another gap and another ranking of the magnetic orders.", "The ground state's moments on neptunium are the spins alone, without the orbital moments that spin–orbit coupling brings. The real moments on neptunium, and their order, may be quite different, or they may vanish.", "r²SCAN puts the filled 5f levels of neptunium too high and the empty ones too low, so the real gap may be much wider than r²SCAN's.", "r²SCAN+rVV10 can choose the wrong magnetic order, or give one to a crystal that really has none."], "caution": "The crystal's structure or ground state is in some doubt; see the notes after the results.", "values": {"band_gap_eV": 1.93, "gap_type": "indirect", "valence_top_at": "zone-boundary point k = (0, 1, 0)", "conduction_bottom_at": "zone-boundary point k = (0.5, 0.5, 0)", "least_direct_gap_eV": 1.97, "least_direct_gap_at": "zone-boundary point k = (0, 1, 0)", "band_gap_with_spin_orbit_eV": null}, "structure": {"cell": {"a": 4.066, "b": 14.463, "c": 10.337}, "sites": [["Rb", "4c", 0, 0.2594, 0.25], ["Au", "4c", 0, 0.5538, 0.25], ["Np", "4a", 0, 0, 0], ["S", "4c", 0, 0.941, 0.25], ["S", "8f", 0, 0.3759, 0.5387]], "relaxed_in": "r²SCAN+rVV10", "starting_structure": "a guess, made by putting other elements into another crystal's structure, and relaxing or resizing it with learned potentials"}, "ground_state": {"method": "r²SCAN+rVV10", "program": "dft", "energy_above_hull_meV_per_atom": 0, "band_gap_eV": 0.88, "magnetic_order": "ferromagnetic", "kind_of_order_is_decided_in_this_method": false}, "notes_on_the_results": {"notes": ["Both edges belong to the majority spin.", "The remaining notes are on the crystal's structure and ground state.", "The magnetic order is undecided, since the states that were compared may fill their orbitals differently.", "An earlier run with moments ended about 38 meV per atom below the ground state that is given, in a state of the electrons that the final runs didn't find again. So the crystal's energy is probably too high by about that, and the differences between its magnetic orders are in doubt."]}, "run_times": {"this_property": ["HSE06 single point with band energies, with its SCF unconverged, 2 runs (12 atoms, 24 k-points, bands at 5 k-points, spin-polarised): 84 s to 1.8 min each on 16 vCPUs.", "PBEsol+U single point, 2 runs (12 atoms, 10 k-points, spin-polarised): 14 to 37 s each on 4 vCPUs (Intel Xeon).", "PBEsol+U search for the lowest filling of the orbitals (12 atoms, 10 k-points, spin-polarised, light settings): 79 s on 4 vCPUs (Intel Xeon).", "HSE06 single point with band energies (12 atoms, 24 k-points, bands at 5 k-points, spin-polarised): 3.5 min on 16 vCPUs (AMD EPYC).", "Together these used 1.9 vCPU-hours."]}}